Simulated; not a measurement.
{"formula": "Ta2Ni0.75Si0.25", "space_group": "I4/mcm", "property": "random alloy", "of": {"alloy": "Ta2Ni1-xSix", "x": 0.25}, "method": {"name": "r²SCAN on a special quasirandom cell of 60 atoms, at 0 K and without the entropy of mixing", "program": "The DFT code, and icet 4.0 for the arrangement", "known_error": "We have no test on such alloys, and in our tests on eight alloys of two metals, the mixing energy missed the measured or fitted one by 17 meV per atom on average, and by 48 in Cu–Au."}, "notes": ["The distances are means over each shared site's 10 nearest atoms.", "The formation energy is relative to bcc Ta, ferromagnetic fcc Ni and diamond Si.", "Our list of phases has no other structure of this formula, so none was compared."], "values": {"mixing_energy_meV_per_atom": -17.4, "interaction_parameter_eV_per_shared_site": -0.278, "formation_energy_eV_per_atom": -0.36, "density_g_per_cm3": 14.65, "volume_Å3_per_atom": 15.6, "volume_above_vegards_law_percent": 0.1, "mean_nearest_neighbour_distances_Å": {"Ta–Ni": 2.63, "Ta–Si": 2.65, "Ni–Ni": 2.43, "Ni–Si": 2.44, "Si–Si": 2.56}}, "structure": {"cell": {"a": 6.195, "c": 4.879}, "sites": [["Ta", "8h", 0.1588, 0.6588, 0], [{"Ni": 0.75, "Si": 0.25}, "4a", 0, 0, 0.25]], "relaxed_in": "r²SCAN", "starting_structure": "one between the relaxed Ta2Ni and Ta2Si, both begun in the structure of Ta2Ni, which is a measured one from the Crystallography Open Database"}, "ground_state": {"method": "r²SCAN", "program": "dft", "energy_above_hull_meV_per_atom": 14}, "notes_on_the_results": {"notes": ["Among measured and predicted phases the hull is of Ta2Ni (I4/mcm) and Ta4NiSi (I422), and lies 31 meV per atom below the end members in this structure, from which the mixing energy is taken.", "The mixing energy takes the end members on the cell's own k-points, and would be −17.1 meV per atom with them on their usual meshes. In our tests on small cells of metals, the k-points left errors of up to 4 meV per atom in the mixing energy.", "Neither end member was found to have moments, and the cell was calculated without spin. Another cell, which was started with parallel spins on Ni, gave a mixing energy of −17.4 meV per atom, at x = 0.25.", "The structure is the supercell's average, in Ta2Ni's symmetry, and the atoms lie up to 0.07 Å from its sites. A learned potential took the relaxation's first steps, and DFT finished it."]}, "run_times": {"this_property": ["r²SCAN single point, 21 runs: from 4 s (6 atoms, 7×7×7 k-mesh, light settings) to 19 s (6 atoms, 320 k-points, spin-polarised, light settings) on 4 vCPUs (AMD EPYC), summing to 3.6 min.", "r²SCAN single point, 4 runs: from 14 s (6 atoms, 1,000 k-points) to 5.8 min (60 atoms, 100 k-points) on 16 vCPUs (AMD EPYC), summing to 9.6 min.", "r²SCAN relaxation, 2 runs (6 atoms, 5 steps): 10 s (360 k-points) and 11 s (8×8×8 k-mesh) on 4 vCPUs (AMD EPYC).", "r²SCAN relaxation, 4 runs: from 7 s (6 atoms, 10×10×10 k-mesh, 4 steps) to 7.6 min (60 atoms, 48 k-points, spin-polarised, 5 steps) on 16 vCPUs, summing to 18 min.", "r²SCAN single point with band energies, 2 runs (6 atoms, 8×8×8 k-mesh): 8 s (bands at 216 k-points) and 11 s (bands at 248 k-points) on 4 vCPUs (AMD EPYC).", "r²SCAN single point with density of states (6 atoms, 6×6×6 k-mesh, 12×12×12 k-mesh for the density of states): 7 s on 4 vCPUs (AMD EPYC).", "r²SCAN+SOC single point with density of states (6 atoms, 6×6×6 k-mesh, 12×12×12 k-mesh for the density of states): 12 s on 16 vCPUs (AMD EPYC).", "The learned potential PET-MAD, first guess at the structure, which DFT may not use (6 atoms): 13 s on 4 vCPUs (AMD EPYC).", "The learned potential PET-OMat, relaxations of the shaken end members, with the choice of their supercell (60 atoms): 17 s on 4 vCPUs (AMD EPYC).", "icet and the learned potential PET-OMat, search for a special quasirandom structure, and its relaxation to start DFT from (60 atoms): 21 s on 4 vCPUs (AMD EPYC).", "Together these used 7.8 vCPU-hours.", "Of these, the runs added for a random alloy's supercell (methods run: r²SCAN, a learned potential) used 7.7 vCPU-hours.", "A calculation may also rest on runs that weren't added for it.", "Its runs, timed or not, include those on its pure end members."]}}